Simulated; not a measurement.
{"formula": "Ti3Cu4Si2", "space_group": "P-62m", "property": "orbital make-up of the electronic states", "method": {"name": "r²SCAN, with Löwdin's projections of the states", "program": "our DFT code", "known_error": "In our tests on 61 crystals, our DFT code and VASP agreed within 0.05 eV on a centre and 1 point on a share nine times in ten, but another choice of orbitals often changes a share by 10 to 60% of itself, and typically moves a centre by 0.1 eV, or by 0.3 for an early metal's d and 0.7 for a metal's p."}, "notes": ["Our DFT code projects the states on free atoms' orbitals, made orthogonal by Löwdin's method, and our own script averages over energy, so counts and shares are approximate.", "A shell's centre is the mean energy of the middle 80% of its filled states, over all its element's atoms, and its marks are the means around their 10% and 90% points. Its count includes its share of the bonds, so a formally empty shell has one too.", "Energies are from the Fermi level, and states are counted down to −12 eV, or −17 for Ti 3d and Si 3p. A shell may have gaps between its marks, so its centre is a mean and needn't be a level. Weight in a distant band can pull a mark far out, and the centre too.", "Densities of states are of both spins, and are converged to about 5%, except beside narrow peaks and in dips. Those at the Fermi level are averaged over about 0.1 eV, so beside a steep edge they take in its tail.", "The rest of the states lies in shells that aren't named, such as most elements' outer s, or in no orbital, as between the atoms. Most metals' empty p shells aren't projected on, so their neighbours' counts and shares take in part of that weight."], "structure": {"cell": {"a": 6.063, "c": 3.816}, "sites": [["Ti", "3f", 0.417, 0, 0], ["Cu", "1a", 0, 0, 0], ["Cu", "3g", 0.7523, 0, 0.5], ["Si", "2d", "1/3", "2/3", 0.5]], "relaxed_in": "r²SCAN", "starting_structure": "a calculated one from the Alexandria database"}, "values": {"filled_shells": {"Ti 3d": {"electrons_per_atom": 3.0, "centre_eV": -1.98, "lower_mark_eV": -5.3, "upper_mark_eV": -0.4}, "Cu 3d": {"electrons_per_atom": 9.7, "centre_eV": -3.64, "lower_mark_eV": -4.8, "upper_mark_eV": -2.3}, "Si 3p": {"electrons_per_atom": 3.4, "centre_eV": -3.55, "lower_mark_eV": -6.1, "upper_mark_eV": -1.1}}, "states_at_the_fermi_level_per_eV_per_atom": 0.45, "mean_states_per_eV_per_atom_in_ranges_from_the_fermi_level": {"−1.5 to 0 eV": 0.6, "−0.3 to 0 eV": 0.36, "0 to 0.3 eV": 0.48, "0 to 1.5 eV": 0.79}, "shares_at_the_fermi_level_percent": {"Ti 3d": 71, "Cu 3d": 11, "Si 3p": 4, "the rest": 13}, "states_at_the_fermi_level_per_eV_per_atom_of_its_element": {"Ti 3d": 0.96, "Cu 3d": 0.12, "Si 3p": 0.091}}, "ground_state": {"method": "r²SCAN", "program": "our DFT code", "energy_above_hull_meV_per_atom": 9, "magnetic_order": "none"}, "notes_on_the_results": {"notes": ["Within 1.5 eV of the Fermi level the density of states, per eV and atom and averaged over about 0.1 eV, is highest (1.35) at +0.85 eV. It stays above half of that from +0.58 to +1.08 eV. Within 1.5 eV of the Fermi level it is lowest (0.34) at −0.15 eV."]}, "run_times": {"this_property": ["Our DFT code, r²SCAN single point with density of states (9 atoms, 441 k-points, 2,873-point k-mesh for the density of states): 22 s on 16 vCPUs (AMD EPYC)."]}}